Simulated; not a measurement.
{"formula": "PtAuTeO6", "space_group": "C2/c", "property": "orbital make-up of the electronic states", "method": {"name": "r²SCAN, with Löwdin's projections of the states", "program": "our DFT code", "known_error": "In our tests on 61 crystals, our DFT code and VASP agreed within 0.05 eV on a centre and 1 point on a share nine times in ten, but another choice of orbitals often changes a share by 10 to 60% of itself, and typically moves a centre by 0.1 eV, or by 0.3 for an early metal's d and 0.7 for a metal's p."}, "notes": ["Our DFT code projects the states on free atoms' orbitals, made orthogonal by Löwdin's method, and our own script averages over energy, so counts and shares are approximate.", "A shell's centre is the mean energy of the middle 80% of its filled states, over all its element's atoms, and its marks are the means around their 10% and 90% points. Its count includes its share of the bonds, so a formally empty shell has one too.", "What a shell has below the lowest energy that is counted, as in the 2s bands of N, O and F, is left out, so its count can be short.", "Energies are from the valence-band top, and states are counted down to −12 eV, or −17 for Te 5s. A shell may have gaps between its marks, so its centre is a mean and needn't be a level. Weight in a distant band can pull a mark far out, and the centre too.", "The shares of the highest filled and the lowest empty state are means over any states that are degenerate with them. Those within 0.3 eV can differ, since a flatter band nearby can outweigh that state.", "The rest of the states lies in shells that aren't named, such as most elements' outer s, or in no orbital, as between the atoms. Most metals' empty p shells aren't projected on, so their neighbours' counts and shares take in part of that weight.", "These states are calculated without spin–orbit coupling, which would split Au 5d, Pt 5d and Te 5p.", "The remaining notes are on the crystal's structure and ground state.", "r²SCAN can choose the wrong magnetic order, or give one to a crystal that really has none."], "caution": "The crystal's structure or ground state is in some doubt; see the notes after the results.", "structure": {"cell": {"a": 5.119, "b": 9.277, "c": 9.695, "beta": 94.05}, "sites": [["Pt", "4e", 0, 0.3737, 0.25], ["Au", "4a", 0, 0, 0], ["Te", "4e", 0, 0.7033, 0.25], ["O", "8f", 0.1548, 0.4595, 0.8604], ["O", "8f", 0.1891, 0.1474, 0.8648], ["O", "8f", 0.2005, 0.2214, 0.3566]], "relaxed_in": "r²SCAN", "starting_structure": "a calculated one from the Alexandria database"}, "values": {"filled_shells": {"Pt 5d": {"electrons_per_atom": 7.6, "centre_eV": -4.15, "lower_mark_eV": -7.5, "upper_mark_eV": -0.9}, "Au 5d": {"electrons_per_atom": 9.2, "centre_eV": -2.82, "lower_mark_eV": -5.7, "upper_mark_eV": -1.0}, "Te 5s": {"electrons_per_atom": 0.8, "centre_eV": -10.53, "lower_mark_eV": -11.2, "upper_mark_eV": -4.2}, "Te 5p": {"electrons_per_atom": 1.3, "centre_eV": -6.66, "lower_mark_eV": -8.0, "upper_mark_eV": -2.7}, "O 2p": {"electrons_per_atom": 4.9, "centre_eV": -4.18, "lower_mark_eV": -7.5, "upper_mark_eV": -1.3}}, "shares_within_0.3_eV_of_the_valence_band_top_percent": {"O 2p": 43, "Au 5d": 35, "Pt 5d": 12, "Te 5p": 2, "Te 5s": 1, "the rest": 7}, "shares_within_0.3_eV_of_the_conduction_band_bottom_percent": {"Au 5d": 45, "O 2p": 33, "Pt 5d": 9, "Te 5p": 2, "Te 5s": 2, "the rest": 9}, "shares_of_the_highest_filled_state_percent": {"O 2p": 48, "Au 5d": 33, "Pt 5d": 10, "Te 5s": 2, "Te 5p": 1, "the rest": 6}, "shares_of_the_lowest_empty_state_percent": {"Au 5d": 43, "O 2p": 27, "Pt 5d": 13, "Te 5p": 4, "Te 5s": 1, "the rest": 12}}, "ground_state": {"method": "r²SCAN", "program": "our DFT code", "energy_above_hull_meV_per_atom": 57, "magnetic_order": "antiferromagnetic", "kind_of_order_is_decided_in_this_method": false}, "notes_on_the_results": {"notes": ["The remaining notes are on the crystal's structure and ground state.", "The crystal's relaxation began in space group P-31c with 18 atoms in the primitive cell, and didn't keep that symmetry.", "The magnetic order is undecided, since the states that were compared may fill their orbitals differently.", "Against the structure on which the magnetic orders were first compared, the lowest one's relaxation strains the crystal by up to 4.4% and shifts atoms by up to 0.39 Å.", "The ground state's band edges weren't searched for again with spin–orbit coupling, so its gap with that may be too wide.", "Without a U, the gap in r²SCAN of a compound with moments on an open d shell can be several times too narrow."]}, "run_times": {"this_property": ["Our DFT code, r²SCAN single point with density of states (36 atoms, 72 k-points, 396-point k-mesh for the density of states, spin-polarised): 2.0 min on 16 vCPUs (AMD EPYC)."]}}